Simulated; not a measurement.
{"formula": "ZnNiFeF6", "space_group": "P4_2nm", "property": "refractive index and optical absorption", "method": {"name": "r²SCAN+U by independent particles, moved to HSE06's gap, without excitons, local fields, phonons or spin–orbit coupling", "program": "dft", "known_error": "We have no test on magnets, and in our tests on 54 other crystals with direct gaps over 1.2 eV, it missed the refractive index measured below the gap by 3% on average."}, "notes": ["In a magnet one shift for all transitions is crude, and those within an ion's own shell, which colour many such crystals, are missing.", "The onsets share the error of HSE06's gap. In our tests on 44 magnetic insulators of 3d metals, HSE06 missed the measured gap, mostly an edge of absorption, by 0.7 eV on average, and was usually too wide.", "The remaining notes are on the crystal's structure and ground state.", "In our tests on five chlorides and bromides, the gap in r²SCAN with a U was up to 1.5 eV too narrow. We have tested no fluoride, whose gap may be several eV too narrow.", "r²SCAN+U can choose the wrong magnetic order, or give one to a crystal that really has none."], "caution": "The crystal's structure or ground state is in some doubt; see the notes after the results.", "structure": {"cell": {"a": 4.691, "c": 9.511}, "sites": [["Zn", "2a", 0, 0, 0], ["Ni", "2a", 0, 0, 0.3345], ["Fe", "2a", 0, 0, 0.6676], ["F", "4c", 0.1947, 0.1947, 0.1688], ["F", "4c", 0.1981, 0.1981, 0.4953], ["F", "4c", 0.2002, 0.2002, 0.8382]], "relaxed_in": "r²SCAN+U (U = 2.4 eV on Ni and 2.5 eV on Fe)", "starting_structure": "a calculated one from the Alexandria database"}, "values": {"refractive_index_at_long_wavelengths": 1.55, "electronic_permittivity": 2.4, "refractive_index_at_589_nm": 1.56, "refractive_index_at_589_nm_by_polarisation": {"across c": 1.55, "along c": 1.58}, "birefringence_at_long_wavelengths": 0.022, "birefringence_at_589_nm": 0.022, "abbe_number": 60, "onset_of_direct_absorption_at_1_per_μm_eV": 5.38, "onset_above_band_gap_eV": 2.17, "onset_of_direct_absorption_at_10_per_μm_eV": 6.89, "direct_absorption_at_589_nm_per_μm": 0, "efficiency_of_an_ideal_solar_cell_0.5_μm_thick_by_direct_absorption_percent": 0.0}, "ground_state": {"method": "r²SCAN+U", "program": "dft", "energy_above_hull_meV_per_atom": 4, "magnetic_order": "ferrimagnetic", "kind_of_order_is_decided_in_this_method": false}, "notes_on_the_results": {"notes": ["Every transition is moved up by 0.71 eV, which makes the least direct gap 3.35 eV, as in HSE06. The band gap in HSE06 is 3.22 eV, and without a phonon or the flip of a spin nothing is absorbed between the two.", "The transition across r²SCAN+U's least direct gap, at Γ, is forbidden or nearly so: its Kane energy 2|p|²/m is under 0.01 eV. No transition at that point up to 3.0 eV higher has a mean Kane energy of 1 eV.", "Direct absorption that is under 1 per μm, but can still matter in a thick piece, begins at the least direct gap of 3.35 eV.", "The polarisations' onsets lie close together: their spread, from where one reaches 1 per μm to where all do, is 0.04 eV.", "Up to 10 eV, the mean ε₂, smoothed, has a peak of 0.35 at 5.7 eV.", "The remaining notes are on the crystal's structure and ground state.", "The magnetic order is undecided, since the lowest states are too close to rank with confidence.", "The gap depends on the order: in r²SCAN+U and on the same k-points, another state, with opposed spins and no net moment, has a gap that is 0.14 eV wider."]}, "run_times": {"this_property": ["HSE06 single point with band energies (18 atoms, 75 k-points, bands at 6 k-points, spin-polarised): 1.7 min on 16 vCPUs (AMD EPYC).", "r²SCAN+U single point with independent-particle optics, 2 runs (18 atoms, 192 k-points, spin-polarised): 2.3 min (1 k-point for the optics, 47 empty bands) and 19 min (69 empty bands) on 4 vCPUs (AMD EPYC).", "Together these used 1.8 vCPU-hours."]}}